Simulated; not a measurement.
{"formula": "TiNiRuAl", "space_group": "F-43m", "property": "magnetic ground state among collinear orders", "method": {"name": "r²SCAN", "program": "dft", "known_error": "On metals of V to Ni other than oxides and halides in our tests, it told rightly whether a magnet has a net moment or is an antiferromagnet in 82 of 96, made strong magnets' net moments 14% too large on average, and gave moments to 13 of 22 that have no magnetic order. Its competing phases and elements may have used any of our builds. Put on one zero, their energies agreed within 0.13 meV per atom in nine of ten, but about one magnetic run in fifty ended in another state."}, "notes": ["The moments are spins alone, and a site's is that within a sphere whose radius is about 0.4 of its atom's shortest bond.", "The polarisation is averaged over about 0.1 eV.", "Moments that are too large can reverse the polarisation's sign, as they do in iron.", "In our tests r²SCAN made most magnetic metals' net moments too large, a few by over half. A weak moment can be several times too large, and even a large one may not be real."], "caution": "Some of these results are doubtful; see the notes after them.", "structure": {"cell": {"a": 5.964}, "sites": [["Ti", "4a", 0, 0, 0], ["Ni", "4c", 0.25, 0.25, 0.25], ["Ru", "4d", 0.75, 0.75, 0.75], ["Al", "4b", 0.5, 0.5, 0.5]], "relaxed_in": "r²SCAN", "starting_structure": "a calculated one from the Open Quantum Materials Database"}, "values": {"magnetic_order": "ferromagnetic", "kind_of_order_is_decided_in_this_method": true, "net_moment_μB_per_formula_unit": 0.79, "magnetisation_T": 0.17, "site_moments_μB": {"Ti": 0.1, "Ni": 0.5, "Ru": 0.18}, "spin_polarisation_at_fermi_level_percent": 20, "list_of_orders": [{"order": "parallel spins", "energy_meV_per_magnetic_atom": 0}, {"order": "spins opposed in 2/3 of the Ni–Ni pairs at 4.22 Å (0.3 μB on Ni and 0.1 μB on Ru)", "energy_meV_per_magnetic_atom": 8.0}, {"order": "no moments", "energy_meV_per_magnetic_atom": 21}]}, "ground_state": {"method": "r²SCAN", "program": "dft", "energy_above_hull_meV_per_atom": 33}, "notes_on_the_results": {"notes": ["By their coarse meshes of k-points, the list's energies can be several meV off.", "This is the lowest state found from nine collinear starts. The list's distances and energies, per Ni, are from rougher runs with fewer k-points, on the structure relaxed from parallel spins. With the full k-points, and relaxed only where that promised a gain, the best other state lies 13.0 meV per Ni higher.", "It isn't a half-metal: the minority spin has a gap of 0.14 eV, but the Fermi level lies 0.27 eV above it."]}}